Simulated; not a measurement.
{"formula": "Au8In2Sb", "space_group": "P-1", "property": "Mössbauer parameters", "of": {"nucleus": "197Au"}, "method": {"name": "r²SCAN", "program": "dft", "known_error": "Those of linear gold(I) were 11 to 38% too small, and those of square-planar gold(III) up to 1.9 mm/s off, most of all where the measured one is near zero."}, "notes": ["Spin–orbit coupling is left out, which can move the gradients at and beside Au, In and Sb. In our tests it moved some heavy elements' by next to nothing, and Bi's in Bi₂Se₃ by over half.", "Where the asymmetry is near 1, the signs and Vzz's axis say little."], "caution": "The crystal's structure or ground state is in some doubt; see the notes after the results.", "values": {"sites": {"Au1": {"isomer_shift_mm_per_s": null, "quadrupole_splitting_mm_per_s": 2.11, "Vzz_1e21_V_per_m2": 17.6, "asymmetry": 0.92, "Vzz_axis": "at 89° to its shortest bond (to Au)"}, "Au2": {"isomer_shift_mm_per_s": null, "quadrupole_splitting_mm_per_s": 1.93, "Vzz_1e21_V_per_m2": 18.1, "asymmetry": 0.22, "Vzz_axis": "at 71° to its shortest bond (to In)"}, "Au3": {"isomer_shift_mm_per_s": null, "quadrupole_splitting_mm_per_s": 2.16, "Vzz_1e21_V_per_m2": 19.7, "asymmetry": 0.47, "Vzz_axis": "at 83° to its shortest bond (to Au)"}, "Au4": {"isomer_shift_mm_per_s": null, "quadrupole_splitting_mm_per_s": 1.46, "Vzz_1e21_V_per_m2": 13.6, "asymmetry": 0.22, "Vzz_axis": "at 87° to its shortest bond (to Au)"}}}, "structure": {"cell": {"a": 4.799, "b": 6.201, "c": 9.431, "alpha": 122.68, "beta": 74.97, "gamma": 104.92}, "sites": [["Au", "2i", 0.1088, 0.5787, 0.1701], ["Au", "2i", 0.199, 0.1395, 0.3682], ["Au", "2i", 0.3348, 0.1456, 0.7565], ["Au", "2i", 0.447, 0.7066, 0.8983], ["In", "2i", 0.3218, 0.6526, 0.4548], ["Sb", "1a", 0, 0, 0]], "relaxed_in": "r²SCAN", "starting_structure": "a calculated one from the Alexandria database"}, "ground_state": {"method": "r²SCAN", "program": "dft", "energy_above_hull_meV_per_atom": 52, "magnetic_order": "none"}, "notes_on_the_results": {"notes": ["The parameters are for atoms at rest. Velocities are for the γ ray of 77.3 keV. The splitting has the sign of eQVzz, for the ground level's tabulated quadrupole moment Q of +547 mb (Stone, IAEA, INDC(NDS)-0833, 2021). A site's number counts its element's sites in the structure's order.", "At Au1 the isomer shift comes out as +0.73 mm/s.", "At Au2 the isomer shift comes out as +2.37 mm/s.", "At Au3 the isomer shift comes out as +1.62 mm/s.", "At Au4 the isomer shift comes out as +1.07 mm/s.", "By Löwdin's projections in the DFT code, Au1's d orbitals hold 9.75 electrons, and dxy + dx²−y² − (dxz + dyz)/2 − dz² is −0.04, with z along the axis of Vzz; Au2's d orbitals hold 9.71 electrons, and dxy + dx²−y² − (dxz + dyz)/2 − dz² is −0.08, with z along the axis of Vzz; Au3's d orbitals hold 9.70 electrons, and dxy + dx²−y² − (dxz + dyz)/2 − dz² is 0.00, with z along the axis of Vzz. These counts move charge from anions to cations, so they compare only between sites with like neighbours, and to about 0.03 electron. A positive imbalance makes Vzz more positive, but uneven p orbitals, which aren't counted, often outweigh it.", "The isomer shift is against a source in Pt, from the density at the nucleus by a straight line that is fitted to the measured shifts of 12 sites. It misses those by nearly a fifth of their range, so the shift isn't given as a value.", "The remaining notes are on the crystal's structure and ground state.", "The crystal's relaxation moved far from the starting structure."]}, "run_times": {"this_property": ["r²SCAN single point with electric field gradients (11 atoms, 910 k-points): 82 s on 16 vCPUs (Intel Xeon).", "r²SCAN single point with electric field gradients on a coarser k-mesh as a check (11 atoms, 432 k-points): 35 s on 16 vCPUs (Intel Xeon).", "r²SCAN single point (11 atoms, 420 k-points): 22 s on 16 vCPUs (AMD EPYC).", "Together these used 37 vCPU-minutes."]}}